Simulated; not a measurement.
{"formula": "NiIrO4", "space_group": "Cmmm", "property": "electric field gradients and quadrupole couplings", "method": {"name": "r²SCAN+U (U = 2.4 eV on Ni)", "program": "our DFT code", "known_error": "These runs use our DFT code's usual PAW data, as the ground state did."}, "notes": ["The gradients are for atoms at rest. Vzz is the tensor's principal value of largest size. A coupling is the size of eQVzz/h, for the isotope's tabulated quadrupole moment Q (Stone, IAEA, INDC(NDS)-0833, 2021). A site's number counts its element's sites in the structure's order.", "Spin–orbit coupling is left out, which can move the gradients at and beside Ir. In our tests it moved some heavy elements' by next to nothing, and Bi's in Bi₂Se₃ by over half.", "The gradients are those of the magnetic state, whose order, uneven filling of the orbitals or slight distortion can give a site a gradient or an asymmetry that the structure's symmetry forbids. Where it makes a site's atoms differ, the largest is given. An NQR line leaves out the hyperfine field of that order, which would split it.", "The gradient at Ir depends on how its open d shell is filled, which spin–orbit coupling, left out here, can change. In our tests on four salts of Fe with nearly degenerate d orbitals, the splittings were mostly 1.6 to 3 times too large.", "The remaining notes are on the crystal's structure and ground state.", "r²SCAN+U can choose the wrong magnetic order, or give one to a crystal that really has none."], "caution": "Some of these results are doubtful; see the notes after them.", "values": {"sites": {"Ni": {"Vzz_1e21_V_per_m2": 0.47, "asymmetry": 0.48, "isotope": "61Ni", "quadrupole_coupling_size_MHz": 1.83, "highest_NQR_line_MHz": 0.949}, "Ir": {"Vzz_1e21_V_per_m2": 28.8, "asymmetry": 0.96, "Vzz_axis": "along b", "isotope": "191Ir", "quadrupole_coupling_size_MHz": 568, "highest_NQR_line_MHz": 325}, "O1": {"Vzz_1e21_V_per_m2": -2.32, "asymmetry": 0.18, "isotope": "17O", "quadrupole_coupling_size_MHz": 1.44, "highest_NQR_line_MHz": 0.428}, "O2": {"Vzz_1e21_V_per_m2": -8.03, "asymmetry": 0.54, "isotope": "17O", "quadrupole_coupling_size_MHz": 4.97, "highest_NQR_line_MHz": 1.42}}}, "structure": {"cell": {"a": 6.234, "b": 6.464, "c": 3.083}, "sites": [["Ni", "2a", 0, 0, 0], ["Ir", "2c", 0.5, 0, 0.5], ["O", "4h", 0.205, 0, 0.5], ["O", "4i", 0, 0.3095, 0]], "relaxed_in": "r²SCAN+U (U = 2.4 eV on Ni)", "starting_structure": "a calculated one from the Open Quantum Materials Database"}, "ground_state": {"method": "r²SCAN+U", "program": "our DFT code", "energy_above_hull_meV_per_atom": 0, "magnetic_order": "antiferromagnetic"}, "notes_on_the_results": {"notes": ["By Löwdin's projections in our DFT code, Ir's d orbitals hold 6.66 electrons, and dxy + dx²−y² − (dxz + dyz)/2 − dz² is −0.19, with z along the axis of Vzz. These counts move charge from anions to cations, so they compare only between sites with like neighbours, and to about 0.03 electron. A positive imbalance makes Vzz more positive, but uneven p orbitals, which aren't counted, often outweigh it.", "The gradient at Ir is less sure than the known error says.", "The gradient at Ni is less sure than the known error says. In our repeats of gradients over 0.3 × 10²¹ V/m² that passed our other checks, our DFT code's and VASP's sizes differed by over a quarter at 17 of 48 sites of Ni, against 4% of the sites of most other elements.", "At Ni, O1 and O2, a coarser mesh of k-points may change the gradient by up to a quarter, or by 0.04 × 10²¹ V/m² where it is small.", "Where the asymmetry is near 1, Vzz's sign and axis say little.", "The remaining notes are on the crystal's structure and ground state.", "The crystal's relaxation began in space group P2/m with 6 atoms in the primitive cell, and ended within 0.03 Å of the higher symmetry of space group Cmmm.", "The electrons with a U may settle in several states, and this is the lowest that a search found in this cell.", "The crystal comes out as a metal with its U, which suits insulators: a U favours moments, and an order of charges or orbitals that would open a gap can be missed.", "We don't give the band gap with spin–orbit coupling, which is in doubt."]}, "run_times": {"this_property": ["Our DFT code, r²SCAN+U single point with electric field gradients (12 atoms, 1,470 k-points, spin-polarised): 38 s on 16 vCPUs (Intel Xeon).", "Our DFT code, r²SCAN+U single point with electric field gradients on a coarser k-mesh as a check (12 atoms, 720 k-points, spin-polarised): 1.9 min on 4 vCPUs (Intel Xeon).", "Our DFT code, r²SCAN+U single point (12 atoms, 720 k-points, spin-polarised): 29 s on 16 vCPUs (AMD EPYC).", "Together these used 25 vCPU-minutes."]}}